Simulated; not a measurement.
{"formula": "Pd2Si", "space_group": "P-62m", "property": "surface energy and work function", "of": {"face": "(1 1 -2 1)", "terminations": ["PdSi, with 3 Pd at 0.51 Å beneath it as cut", "2 Si, with 2 Pd at 0.25 Å beneath it as cut"]}, "method": {"name": "r²SCAN on a slab", "program": "dft", "known_error": "In our r²SCAN tests, work functions were 0.2 eV too low on average and up to 0.7 (37 faces of 16 crystals), and five elements' mean surface energies within 21% of measurement; compounds' are untested."}, "notes": ["The surface stress is rough: in our test on one face of a metal, it went from 0.8 to 1.9 N/m with the mesh and the thickness.", "The cut breaks 22.5 Pd–Si (2.41 to 2.65 Å) and 20.6 Pd–Pd (2.82 to 2.96 Å) bonds per nm², for the two new faces together.", "The slab's two sides differ, so its energy and stress are their means, and any pair of numbers is in the order of the terminations.", "The slab is bare and stoichiometric. A learned potential (PET-OMat) chose its cut and starting positions, from which r²SCAN relaxed it, with its middle held. A reconstruction may have been missed, and no other thickness was tried."], "values": {"mean_surface_energy_J_per_m2": 1.46, "work_function_eV": [4.86, 5.03], "mean_tensile_surface_stress_averaged_over_directions_N_per_m": 1.9, "outer_atoms_move_out_from_slab_middle_A": [{"Si": -0.1, "Pd": -0.01}, {"Si": -0.33}]}, "measured": ["Measured on Pd2Si (P-62m): work function 5.1 eV (approximate mid-value of reported values).", "Measured on Pd2Si (P-62m): work function 5.1 eV."], "structure": {"cell": {"a": 6.464, "c": 3.509}, "sites": [["Pd", "3f", 0.3937, 0, 0], ["Pd", "3g", 0.7354, 0, 0.5], ["Si", "1a", 0, 0, 0], ["Si", "2d", "1/3", "2/3", 0.5]], "relaxed_in": "r²SCAN", "starting_structure": "a measured one from the Crystallography Open Database", "slab": {"atoms": 45, "thickness_A": 11.9, "surface_cell": {"a": 7.36, "b": 7.35, "gamma": 99.1}}}, "ground_state": {"method": "r²SCAN", "program": "dft", "energy_above_hull_meV_per_atom": 0, "magnetic_order": "none"}, "run_times": {"this_property": ["The learned potential PET-OMat, first guess at the structure, which DFT may not use (9 atoms): 10 s on 4 vCPUs (AMD EPYC).", "The learned potential PET-OMat, screening and relaxations of candidate slabs, 3 runs (at most 112 atoms): from 21 s (1 face) to 3.0 min (11 faces) on 16 vCPUs (Intel Xeon), summing to 4.0 min.", "r²SCAN relaxation in a fixed cell, 3 runs (cell with vacuum): from 58 s (27 atoms, 36 k-points, 5 steps) to 10 min (45 atoms, 25 k-points, 5 steps) on 16 vCPUs, summing to 15 min.", "r²SCAN single point, 3 runs (cell with vacuum): from 22 s (27 atoms, 81 k-points) to 1.8 min (27 atoms, 144 k-points) on 16 vCPUs, summing to 3.7 min.", "r²SCAN single point, 3 runs (9 atoms): from 57 s (1,539 k-points) to 3.9 min (1,792 k-points) on 4 vCPUs, summing to 8.2 min.", "Together these used 6.6 vCPU-hours.", "These runs were for 3 cuts of its faces together."]}}